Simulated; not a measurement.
{"formula": "AgBi3O2(PO4)2", "space_group": "P1", "property": "point defect", "of": {"defect": "F on O's site", "site": ["O", "1a", 0.8249, 0.3502, 0.0138]}, "method": {"name": "r²SCAN supercell at one k-point, searched from several starting structures in PBEsol, corrected for its size, and set against HSE06's band edges", "program": "VASP 6.6.1, with our DFT code for the band edges and the permittivity, and pydefect 0.10.1 for the correction"}, "notes": ["The remaining notes are on the crystal's structure and ground state.", "r²SCAN puts Cu's and Ag's filled d levels too high, so such a compound's gap is typically 0.8 to 1.5 eV too narrow, and can close.", "With spin–orbit coupling a gap in r²SCAN is usually too narrow, so it needn't be nearer the real one than the gap without."], "caution": "Some of these results are doubtful; see the notes after them.", "values": {"host_band_gap_eV": 3.72, "stable_charges": [1, 0, -1], "transition_levels": [{"charges": "+1/0", "above_valence_band_eV": 2.72, "below_conduction_band_eV": 1.0, "kind": "electron localised at the defect"}, {"charges": "0/-1", "above_valence_band_eV": null, "below_conduction_band_eV": null}], "formation_energy_with_fermi_level_at_valence_band_top_eV": {"+1": -0.9, "0": 1.82, "-1": 5.07}, "formation_energy_with_fermi_level_in_mid_gap_eV": 0.96, "growth_for_these_energies": {"chemical_potentials_from_elements_at_0_K_eV": {"F": -2.81, "O": -0.52}, "in_equilibrium_with": ["elemental Ag", "solid AgBi₆O₄(PO₄)₄ (structure by analogy)", "solid BiOF from the Materials Project", "solid Bi₃O₃(PO₄) (structure by analogy)", "solid BiPO₄ from the Materials Project"]}, "unpaired_electrons": {"+1": 0, "0": 1, "-1": 0}, "capture_of_a_carrier": {"charge_before": 0, "captures": "hole", "zero_phonon_line_eV": 2.72, "relaxation_energy_eV": 1.37, "mean_phonon_energy_meV": 40, "huang_rhys_factor": 34.3, "classical_barrier_to_nonradiative_capture_eV": 0.33, "emission_peak_if_radiative_eV": 1.35, "emission_width_at_300_K_eV": 0.68}}, "structure": {"cell": {"a": 5.673, "b": 6.636, "c": 6.885, "alpha": 105.64, "beta": 109.56, "gamma": 99.34}, "sites": [["Ag", "1a", 0, 0, 0], ["Bi", "1a", 0.18, 0.5857, 0.072], ["Bi", "1a", 0.4304, 0.1922, 0.7336], ["Bi", "1a", 0.7499, 0.4104, 0.327], ["P", "1a", 0.3911, 0.6506, 0.6555], ["P", "1a", 0.8098, 0.9665, 0.4295], ["O", "1a", 0.2112, 0.6411, 0.4251], ["O", "1a", 0.2132, 0.5123, 0.7303], ["O", "1a", 0.3527, 0.3189, 0.064], ["O", "1a", 0.5036, 0.8876, 0.8157], ["O", "1a", 0.5965, 0.0818, 0.4408], ["O", "1a", 0.6054, 0.5406, 0.6436], ["O", "1a", 0.6696, 0.7254, 0.2754], ["O", "1a", 0.8249, 0.3502, 0.0138], ["O", "1a", 0.9751, 0.0839, 0.3334], ["O", "1a", 0.9912, 0.9746, 0.6555]], "relaxed_in": "r²SCAN", "starting_structure": "a guess, made by putting other elements into another crystal's structure, and relaxing or resizing it with learned potentials"}, "ground_state": {"method": "r²SCAN", "program": "our DFT code", "energy_above_hull_meV_per_atom": 5, "magnetic_order": "none"}, "notes_on_the_results": {"notes": ["Charges from +1 to −1 were calculated, in a supercell of 80 atoms whose images lie 10.8 Å apart. There, at one mean-value k-point, away from Γ, VASP relaxed 13 defect structures with PBEsol, and then, with r²SCAN, the best at each charge that the defect held. A relaxation stops, often at its first step in the second functional, once it is predicted to gain under 4 meV more in the first or 8 meV in the second, and that gain is counted. One that runs out of steps may have up to 50 meV left. The size correction (after Kumagai and Oba) uses a static permittivity of 17 to 32 by axis. Of three sites it is on the one that is lowest at a charge of +1, by 1.24 and 1.26 eV in PBEsol. Its other charges were started only there, and on another site its levels may differ. Of the ten sites that O has, only three were calculated.", "Aligned by the mean electrostatic potential, HSE06's valence-band top lies 0.85 eV below r²SCAN's, and its conduction-band bottom 0.29 eV above r²SCAN's, whose gap is 2.58 eV with the supercell's settings. These values leave out spin–orbit coupling, which narrows the ground state's gap by 0.46 eV. Unless it is said below, a deep level stays put while those edges move, so its depth changes by that edge's shift.", "At the level (+1/0) the electron is localised on and around one Bi (one with 1 F and 4 O neighbours). Its energy is taken from the orbital that it fills, in the distorted cell with that orbital empty, since r²SCAN would spread it out, and moves with the conduction-band bottom from r²SCAN to HSE06. The level (0/−1) isn't settled, since if the localised electron comes out too deep, it comes out too near the conduction band. The crossing (+1/−1) doesn't depend on that, and lies 2.98 eV above the valence-band top.", "At a charge of +1, it has 3 Bi at 2.33 to 2.55 Å, 1 Ag at 2.75 Å and 2 O at 2.82 Å, where O had 3 Bi at 2.18 to 2.28 Å, 1 Ag at 2.66 Å and 2 O at 2.80 to 2.84 Å. At a charge of −1, it has 3 Bi at 2.26 to 2.58 Å, 1 O at 2.67 Å and 1 Ag at 2.73 Å, where O had 3 Bi at 2.18 to 2.28 Å, 1 Ag at 2.66 Å and 1 O at 2.80 Å, and one O atom has moved 0.7 Å away from the defect's site. At a charge of 0 the defect has the localised electron. 45% of its orbital is on one Bi, with 22% on one Ag and 9% on one O nearby. The Bi's 4 bonds to O, of 2.15 to 2.33 Å, lengthen by between 0.00 and 0.53 Å, and its bond to F, of 2.33 Å, lengthens by 0.12 Å. The Bi moves 0.19 Å relative to those neighbours.", "By these energies the crystal can't form from O₂ at 1000 K and 1 bar (−1.10 eV for O), so, of the growths that its competing phases allow, the one that needs the least of that gas is taken, whether or not it is the best. These energies put the crystal 5 meV per atom above its competing phases of other formulas, which is within the functional's error, so it is taken as level with them, which narrows the chemical potentials' range or fixes them.", "At a charge of 0 the defect can capture a hole from the valence-band top, which frees 2.72 eV. The atoms then move, by 5.3 amu^½ Å in mass-weighted distance, and give 1.37 eV to phonons, so the emission peaks at 1.35 eV. Of that relaxation, 0.34 eV is the correction for the cell's size, mostly for the ions' polarisation beyond it. The motion and its forces are only those within the cell. By the forces that set off that motion, the phonons' mean energy is 40 meV, and so the Huang–Rhys factor is 34. That makes the band 0.55 eV wide at half its height in the cold, and 0.68 eV at 300 K. The two states' parabolas cross 0.33 eV up, which is the classical barrier to capture without light. Any error in HSE06's gap passes into these energies. Stiff modes rule the phonons' mean energy, so the Huang–Rhys factor is a lower bound. The hole is taken from its band's edge, though by this method it first traps itself in this crystal, by 0.95 eV, which would lower the zero-phonon line by as much. In our tests in GaN, this method's emission peaks were 0.15 to 0.9 eV too low.", "By this method an electron also traps itself in the perfect crystal, by 0.75 eV, so no more than the rest of its depth binds it to the defect.", "These numbers aren't settled, and are only for information. Counted from the valence-band top, the runs put the level (0/−1) at 3.25 eV.", "With the Fermi level less than 0.90 eV above the valence-band top its energy is below zero, so it would form until it had pushed the Fermi level back.", "The charge 0 is stable by only 0.26 eV, which is within this method's error, so it may not be stable at all. Only the nearest neighbours are listed, so longer bonds may be left out. In such a compound of Bi, HSE06's gap may be too wide as well as too narrow, and the levels' depths err with it. The edges' error also passes into the formation energies of charged states, and of those with a shallow or localised carrier."], "on_the_method": {"known_error": "Twenty donors' levels were 0.15 eV from measured ones on average, but the seven deeper than 0.1 eV were 0.4 off and the worst 1.4; formation energies were 0.5 eV off for Schottky and Frenkel pairs, nearly all in halides, and a like calculation of neutral oxygen vacancies was 0.8 eV off."}}, "run_times": {"this_property": ["Our DFT code, r²SCAN single point (16 atoms, 48 k-points): 19 s on 4 vCPUs (AMD EPYC).", "Our DFT code, HSE06 single point with band energies (16 atoms, 48 k-points, bands at 3 k-points): 3.0 min on 16 vCPUs (AMD EPYC).", "Our DFT code, r²SCAN single point with band energies (16 atoms, 100 k-points, bands at 4 k-points): 12 s on 16 vCPUs (AMD EPYC).", "Our DFT code, r²SCAN DFPT Γ-point phonons, permittivity and Born charges with their ground state (16 atoms, 80 k-points, further k-points of its own for the field's response): 92 s on 16 vCPUs (AMD EPYC).", "pydefect, finite-size charge corrections, 20 runs: 2 to 4 s each on 4 vCPUs, summing to 56 s.", "Its runs, timed or not, include those on the perfect crystal, and any on an element, but not those behind its hull of competing phases."]}}